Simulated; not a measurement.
{"formula": "MgHg3Te4", "space_group": "P-43m", "property": "electric field gradients and quadrupole couplings", "method": {"name": "r²SCAN+rVV10", "program": "dft", "known_error": "These runs use's own PAW data, which differ from the ground state's."}, "notes": ["The gradients are for atoms at rest. Vzz is the tensor's principal value of largest size. A coupling is the size of eQVzz/h, for the isotope's tabulated quadrupole moment Q (Stone, IAEA, INDC(NDS)-0833, 2021).", "Spin–orbit coupling is left out, which can move the gradients at and beside Hg and Te. In our tests it moved some heavy elements' by next to nothing, and Bi's in Bi₂Se₃ by over half.", "We haven't compared a gradient at Hg with measurement, so the known error doesn't cover it.", "The remaining notes are on the crystal's structure and ground state.", "The ground state's two gaps alone don't show whether spin–orbit coupling has inverted the bands.", "With spin–orbit coupling a gap in r²SCAN+rVV10 is usually too narrow, unless the bands are inverted, so it needn't be nearer the real one than the gap without."], "caution": "The crystal's structure or ground state is in some doubt; see the notes after the results.", "structure": {"cell": {"a": 6.504}, "sites": [["Mg", "1a", 0, 0, 0], ["Hg", "3c", 0, 0.5, 0.5], ["Te", "4e", 0.2473, 0.2473, 0.2473]], "relaxed_in": "r²SCAN+rVV10", "starting_structure": "a calculated one, made by putting other elements into a structure from the Materials Project or the Crystallography Open Database and relaxing it with the learned potential PET-OMat"}, "values": {"sites": {"Mg": {"Vzz_1e21_V_per_m2": 0.0}, "Hg": {"Vzz_1e21_V_per_m2": 1.13, "asymmetry": 0.0, "Vzz_axis": "along ⟨100⟩", "isotope": "201Hg", "quadrupole_coupling_size_MHz": 10.6, "highest_NQR_line_MHz": 5.3}, "Te": {"Vzz_1e21_V_per_m2": -17.3, "asymmetry": 0.0}}}, "ground_state": {"method": "r²SCAN+rVV10", "program": "dft", "energy_above_hull_meV_per_atom": 13, "magnetic_order": "none"}, "notes_on_the_results": {"notes": ["Among the atoms of Hg, Vzz lies along 3 different directions.", "The remaining notes are on the crystal's structure and ground state.", "In r²SCAN+rVV10, a gap as narrow as this crystal's is often half the real one, or less."]}, "run_times": {"this_property": ["r²SCAN+rVV10 single point with electric field gradients (8 atoms, 128 k-points): 13 s on 4 vCPUs (Intel Xeon)."]}}